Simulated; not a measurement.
{"material": "amorphous Fe₅₇P₂₀W₁₃Co₁₀", "nominal_atomic_percent": {"Co": 10.0, "Fe": 57.0, "P": 20.0, "W": 13.0}, "how_its_cells_were_made": "The learned potential PET-OMat-S 1.0 cooled 4 melts of about 100 atoms (starting temperature 1900 to 2100 K) at 21 to 24 K/ps, with its pressure corrected to DFT's, to 45% of their starting temperature, and then to 300 K in a few ps. VASP, in r²SCAN at one k-point, with collinear spin from a ferromagnetic start, then relaxed each glass's atoms and volume at 0 K. So fast a quench leaves more disorder than a real glass has, and the composition may really crystallise or unmix.", "cell": "Number 3 of 4. One cell's values scatter about the glass's.", "atoms_in_the_cell": {"Co": 10, "Fe": 57, "P": 20, "W": 13}, "structure": {"method": "A learned potential's quench, relaxed in r²SCAN by VASP.", "cubic_cell_side_angstrom": 10.671, "positions_angstrom": {"Co": [[1.73, 3.17, 10.31], [7.57, 8.04, 1.77], [5.59, 6.92, 0.6], [5.02, 7.56, 7.23], [2.61, 0.32, 1.41], [0.09, 1.45, 9.26], [2.91, 6.43, 1.26], [1.45, 3.04, 4.79], [6.36, 5.77, 8.93], [7.93, 4.0, 9.95]], "Fe": [[5.87, 0.89, 9.43], [9.45, 1.34, 1.73], [8.42, 5.97, 0.39], [4.26, 2.45, 0.13], [1.39, 9.11, 4.89], [0.54, 3.16, 2.42], [9.51, 1.41, 7.17], [10.17, 9.95, 0.25], [3.77, 7.52, 9.69], [3.48, 1.34, 8.48], [0.94, 0.72, 3.38], [7.52, 10.38, 1.83], [5.92, 9.37, 0.12], [2.81, 1.09, 5.47], [3.98, 5.53, 7.91], [4.05, 4.99, 10.29], [3.11, 7.75, 3.72], [8.29, 5.0, 5.06], [7.98, 4.08, 7.51], [4.21, 9.65, 8.38], [0.91, 7.18, 2.89], [4.8, 2.03, 4.17], [6.16, 9.21, 5.69], [9.6, 9.95, 8.58], [10.05, 3.54, 6.29], [10.06, 10.23, 5.28], [4.72, 6.18, 2.88], [1.52, 10.32, 7.31], [3.51, 6.0, 5.57], [7.05, 6.85, 4.23], [9.49, 2.33, 4.33], [1.39, 2.34, 7.52], [8.44, 1.85, 9.31], [5.64, 8.75, 2.91], [3.86, 3.21, 6.41], [6.32, 4.21, 3.52], [3.8, 8.67, 1.39], [6.11, 4.42, 0.6], [2.56, 7.57, 7.16], [3.63, 10.31, 3.7], [3.66, 9.48, 6.07], [8.07, 8.24, 10.02], [1.83, 10.65, 9.72], [10.24, 7.25, 9.43], [0.17, 8.26, 7.17], [7.27, 1.96, 3.2], [9.11, 6.6, 2.82], [2.38, 5.13, 3.41], [10.11, 9.17, 2.75], [1.37, 8.18, 0.59], [7.94, 9.04, 4.01], [6.94, 9.71, 8.05], [7.15, 2.05, 0.65], [5.2, 0.47, 1.88], [10.12, 5.91, 6.92], [9.87, 3.09, 0.27], [7.75, 0.49, 5.59]], "P": [[0.54, 1.33, 5.7], [2.56, 4.25, 1.3], [5.42, 2.77, 2.05], [4.23, 4.19, 4.37], [8.95, 0.3, 3.55], [6.02, 0.16, 4.1], [9.84, 7.71, 0.98], [5.02, 7.5, 4.95], [4.07, 0.05, 10.51], [1.56, 8.47, 9.0], [0.83, 1.37, 0.78], [7.91, 10.56, 10.28], [8.6, 9.26, 6.56], [1.78, 9.33, 2.55], [6.97, 5.9, 2.18], [3.03, 3.6, 8.62], [1.34, 6.75, 5.19], [7.18, 1.58, 7.57], [8.6, 5.87, 8.79], [5.96, 7.91, 9.11]], "W": [[0.3, 5.38, 1.05], [6.76, 2.89, 5.61], [1.7, 4.77, 6.69], [7.67, 7.07, 6.93], [10.47, 4.23, 8.85], [1.73, 5.9, 9.34], [10.58, 4.96, 4.1], [5.55, 3.38, 8.48], [5.86, 5.26, 6.18], [8.68, 4.02, 2.28], [5.13, 0.86, 6.54], [9.65, 7.52, 4.99], [2.93, 2.33, 2.75]]}}, "density": {"method": "The volume that VASP's r²SCAN gave after the learned potential's quench.", "known_error": "Against 31 measured amorphous metals it was 3% high on average, and its root-mean-square error in a change was 9%.", "g_per_cm3": 9.27}}